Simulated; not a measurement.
{"film": "Ir", "face": "Ir(111)", "precursor": "Ir(C2H4)2(acac)", "co_reactants": ["O2", "NH3"], "abbreviations": {"Hacac": "acetylacetone (enol), C5H8O2", "acac": "acetylacetonate, C5H7O2"}, "about": "A calculated cycle of thermal atomic layer deposition (ALD), in growth on one face of the film itself, so it says nothing of nucleation on another material. Its values are calculated, and use a measurement only where they say so. The precursor and the process may never have been tried, and volatility wasn't calculated. * marks an adsorbed species, (g) a gas and (s) a solid. Formulas show which atoms are joined, and no multiple bonds.", "caveat": "In rev-vdW-DF2's tests of this slab with Cl, CO and an adatom, a finer k-mesh than the energies' moved an energy of adsorption by up to 0.02 eV (1.0%), a wider cell (where the site was the same) by 0.05 eV (2.3%), and more held layers by 0.06 eV (2.9%), where the percentages are of those energies' mean size.", "series": ["Thermal ALD on Ir(111) with O2 and then NH3, in which the metal's precursor changes", "Thermal ALD on Ir(111) from Ir(C2H4)2(acac), in which the co-reactant changes", "Thermal ALD from Ir(C2H4)2(acac) and O2 and then NH3, in which the film or its face changes"], "conditions": "Ir(C2H4)2(acac) at 10 Pa for 2 s, then O2 at 100 Pa for 10 s, then NH3 at 100 Pa for 10 s, each followed by 5 s in vacuum.", "method": {"slab": "The slab was cut from the crystal at rev-vdW-DF2's lattice (a = 3.859 Å), and is 11.1 Å thick, with its lowest 67% of atoms held.", "dft": "Plane-wave PAW DFT in our DFT code. Each adsorbed fragment and each step was calculated alone on a slab about 11 to 14 Å wide. Learned potentials proposed poses and paths, and rev-vdW-DF2 gave the structures and the adsorbates' harmonic vibrations. r²SCAN+rVV10, optB88-vdW and RPBE are single points on those. optB88-vdW is close kin to rev-vdW-DF2, so their agreement shows little. RPBE has no dispersion, and can leave a molecule unbound on those structures, which acts as a false barrier to its landing, so its kinetics means little for bulky precursors.", "network": "The steps were listed by rule: the loss of each ligand, the scissions of small fragments, chosen transfers of H and of ligands, and the ways to volatile products. A step outside that list may be faster. A metal complex or silane that any of our cycles doses is taken only in the pose in which it lands, even where a step makes it on the face. Some have a form that is lower by 0.2 to about 2 eV, so such a step can be far too slow. A larger ligand breaks down only by the one or two routes that a rough search with the learned potential PET-MAD found easiest, and takes H in one order. That choice matters: for one Ru precursor, adding other cycles' carbon fragments cut the growth 7 to 600 times, and the precursor's own deposition thousands of times.", "rates": "Harmonic transition-state theory, on the adsorbates' own modes less a saddle's lowest, with those under 50 cm⁻¹ raised to that, and ideal gases with their full entropy. There's no tunnelling, and equivalent paths count once. Diffusion and a molecule's landing in its adsorbed state are assumed to have no barrier. An atom joins or leaves a solid, with no barrier, as a bare adatom. On a flat face a lone one usually lies well above the solid, so the last ligand may leave more easily at a real step or island. A metal atom can also do so with one of the face's O, as at a kink, and in a further run with one halogen. Either can give etching, which may or may not be real. Where DFT's layers of a compound film's own elements, or of Al or Zn, gather into islands, atoms also pass straight between those and the solids, which can speed etching as well as growth, though a step's values are a lone adatom's. Other atoms first have to leave theirs.", "simulation": "Our own mean-field rate equations, with 15 sites a nm² and nothing fitted to measurements, ran from the clean face for up to 100 cycles. Residues can go on building up for thousands, so even a growth that isn't marked as still changing may later fall, or stop. By-products never return, one with a metal, Si or B but no C or H leaves no faster than its vapour pressure in that functional allows (where it isn't also a reactant, and the calculated solids and 100 Pa of O2 can make it up; RPBE's is often many powers of ten above the others', and can give false etching), and the face keeps its structure. In a cycle, residues stay on top and block the face, and a solid that their chemical potentials favour is only noted. The precursor was also run by itself, on the steps that all its cycles on this face share, and once more with its metal's carbides, nitrides, oxides and phosphides free to grow and one atomic layer of the film within reach. Any carbon of its own can also become graphite, with no barrier, in a third such run, and in no other. In those three its own O, and its N except on a nitride, are crowded as its other fragments are. No other solid has a surface of its own, so the model can miss the growth of an oxide that ends a real window. The cycles ended sooner only where they repeated exactly, or were very slow to integrate. Any others are marked as still changing if their deposit varied by over 5% plus 0.005 atoms a nm² in the last 30, unless they swing. A swing's mean can depend on the time steps. Bare foreign adatoms that are under 1e-20 a site name no solid, unless the face also holds islands of them, or bare carbon chains.", "crowding": "A fragment's binding weakens as in DFT's layers of it, or of one with the same two or more atoms other than H, and steeply beyond the densest, which a small cell can make too sharp for a large ligand. Any other, and NH3, is raised by the layer's spreading pressure times its van der Waals footprint, and if it's volatile by at most its binding. Any attraction in DFT's layers is left out, unless single atoms gather into islands. A gas with a calculated vapour pressure counts as volatile above 1e-4 Pa, a sharp switch that can itself start or stop the growth. Only this cycle's own layers lend their curves, so another cycle on this face may crowd the same fragment differently. A molecule that may lie on top of the layer takes almost no room, so one that evaporates slowly can pile up past a layer. A metal complex's saddle is raised as its reactants are, and any other by the mean of its two sides. There are no hydrogen bonds between unlike species, so NH3 and H2O are hindered too much. In 5678 of our rev-vdW-DF2 calculations of a fragment or a saddle in a layer of another, made after this rule was chosen, the mean rise was 0.52 eV, and 0.80 eV by this rule, whose mean error was 0.50 eV (77% of the rises' mean size). 40% of those layers were of O, CO, Cl or F, and 75% on pure metals. A full layer can jam, since a step's products need their whole size in it, which can give a false lack of growth. Growth can be very sensitive to those sizes: making one residue 7% smaller cut one cycle's a hundredfold, and giving fragments that differ only in H their own sizes, in place of one, moved some onsets by over 200 K, in several functionals alike. The model also assumes that H crowds only H, that bare metal atoms crowd only each other, that a co-reactant's own O, N, halogen, Si, B, Al or Zn species crowd only each other (but for O beside a halide or oxide precursor), and that all the rest crowd each other. In DFT's layers those groups do crowd each other. The assumption stands in for a real layer's defects and for reactions on top of it, so the groups' amounts can add up to more than a real face holds. One further run has a single group. Where a layer was calculated in two cells, and its lone fragment binds more strongly in the wider one than in the narrower, that gain is left out, as is any smaller repulsion."}, "checks_against_measurements": ["This model missed our pass mark against published processes (70% of each outcome right, and temperatures within 50 K, better than guessing their median and 75% in order). So did an earlier version, whose cases guided its changes. It ran at its own doses, on flat faces, and is fitted to no case, but wasn't built blind to any. Growth counted, self-limited or not, at any temperature that the paper tried, unless one foreign solid stayed favoured. The figures are rev-vdW-DF2's. Its new cases are too few for a pass. Of 6 processes that grew the metal, it grew it in 3, but all of those are just old cases with one more dose. In 6 that grew an oxide or a nitride, it grew no metal, but nothing else either. For 7 precursors, its temperatures of decomposition were a mean 219 K from the published ones (42% of the absolute temperature; +162 K with its sign), or 120 K (23%; +40 K) if their carbon can become graphite, against 85 K for guessing their median. Many of the published ones are only upper bounds, and one is disputed. On the old cases, which are no test of the changes, it grew the metal in 19 of the 24 that did (RPBE in 4, and rev-vdW-DF2 in 2 if every adsorbate crowds every other), and wrongly in 3 of the 11 that didn't. It was off by 78 K (16%; +58 K) in 18 lowest reported temperatures of growth, against 47 K for guessing, and by 267 K (50%; +255 K) in 8 of decomposition, or 126 K (24%; +37 K) with graphite, against 86 K. Temperatures outside 50 to 650 °C count as those ends, and without graphite 9 of the 15 precursors didn't decompose below 650 °C. Most of the processes that grew the metal burn the ligands of Ru, Rh or Ir, and none confirms the model's growth from a chloride, or of a silicide or an aluminide.", "Against the tabulated enthalpies of 26 whole reactions of 12 precursors (halides, carbonyls and RuO₄), for each molecule of precursor, the mean absolute error was 1.57 eV (47% of the mean size) in rev-vdW-DF2, 1.59 (47%) in r²SCAN+rVV10, 1.94 (57%) in optB88-vdW and 1.76 (52%) in RPBE. Every one was too far uphill in every method, so the methods' spread doesn't show this error. VASP repeated three of them in all but RPBE, and was a further 0.05 to 0.36 eV uphill (2% to 13% of the error). In rev-vdW-DF2, 93 differences between them of over 0.3 eV (5.1 on average) were 15% off, and 95% had the right sign. So rev-vdW-DF2 missed our pass mark (0.5 eV and 15%). For 3 that burn two precursors' ligands, the mean absolute error was 5.53 eV (8.9% of the mean size) in rev-vdW-DF2, 4.46 (7.1%) in r²SCAN+rVV10, 5.67 (9.1%) in optB88-vdW and 4.88 (7.8%) in RPBE. So rev-vdW-DF2 missed our pass mark (the same).", "Against 15 barriers of small molecules on Ru, Rh, Ir and NiAl, derived from measurements (three are those of functionals that match molecular beams, one of them RPBE), the mean absolute error was 0.41 eV (46% of the mean size) in rev-vdW-DF2, 0.50 (55%) in r²SCAN+rVV10, 0.35 (39%) in optB88-vdW and 0.16 (18%) in RPBE. On average rev-vdW-DF2 put the 7 from the gas 0.56 eV (77%) too low, the 5 splittings on the surface 0.29 eV (31%) too low and the 3 recombinations 0.28 eV (22%) too high. In rev-vdW-DF2, 29 differences between them of over 0.2 eV (0.87 on average) were 58% off, and 86% had the right sign. So rev-vdW-DF2 missed our pass mark (0.2 eV and 25%, with differences under 50% off and 85% right in sign). RPBE met it. Trends between faces are barely tested. No measured case had a halogen, a precursor or a large ligand, or was on Mo or a silicide.", "Against 9 binding energies of H, O and small molecules on Ru, Rh and Ir, derived from measurements, the mean absolute error was 0.33 eV (29% of the mean size) in rev-vdW-DF2, 0.49 (43%) in r²SCAN+rVV10, 0.33 (29%) in optB88-vdW and 0.29 (25%) in RPBE. In rev-vdW-DF2, all of them were too strong. RPBE's error is mostly that of NH₃ and two alkanes, which it binds too weakly or not at all. In rev-vdW-DF2, 7 differences between them of over 0.2 eV (0.61 on average) were 25% off, and 100% had the right sign. So rev-vdW-DF2 missed our pass mark (0.2 eV and 25%, with differences under 50% off and 85% right in sign). Trends between faces are barely tested. No measured case had a halogen, a precursor or a large ligand, or was on Mo or a compound."], "this_network": {"fragments": 74, "steps": {"with a saddle": 140, "with no saddle on their lowest proposed path": 2, "with an estimated top": 3, "left out for want of a value": 2}, "layers": 18, "left_out": ["Ir(C2H4)2(acac)* + O* → Ir(C2H4)2* + CH3C(O)2CHC(CH3)O*", "CH3CH* + O* → CH3C* + OH*"]}, "how_steps_are_given": "Each functional's list is the reaction energy and the barrier (electronic, in eV), and log10 of the rate constant per second at 200, 300 and 400 °C. All are for the bare face, and count from reactants that lie apart, so crowding changes them. A rate is the constant times each reactant's coverage, and a landing's is for one site at its dose's pressure. The bonds and the prefactor are rev-vdW-DF2's, and the prefactor goes with the electronic barrier at 300 °C. The lists of fastest steps rank only scissions, chosen transfers and desorption, and not additions or most other reverse steps, which may be faster.", "cycle": {"simulation": "rev-vdW-DF2's at 275 °C", "outcome": "self-limited growth", "its last cycle's balance for each Ir atom, to two figures, without traces but with side reactions, which an endless supply of gas can make huge": "Ir(C2H4)2(acac)(g) + 8.4 O2(g) + 3.7 NH3(g) → Ir(s) + 0.14 Hacac(g) + 0.97 C2H4(g) + 4.5 CO2(g) + 0.58 HCN(g) + 1.3 CO(g) + 3.1 H2(g) + 1.1 N2(g) + 0.97 NO(g) + 7.1 H2O(g)", "route": "One closed route along that cycle's net flows, for one unit of Ir. Others run beside it, so its net reaction needn't be the balance. On balance this route takes up no NH3.", "net": {"reaction": "Ir(C2H4)2(acac)(g) + 47/4 O2(g) → Ir(s) + 9 CO2(g) + 15/2 H2O(g)", "electronic energy, and free energy at 200, 300 and 400 °C with each gas at 1 bar, in eV": {"rev-vdW-DF2": [-49.66, -51.67, -52.14, -52.61], "r²SCAN+rVV10": [-49.08, -51.09, -51.56, -52.03], "optB88-vdW": [-49.44, -51.46, -51.92, -52.39], "RPBE": [-48.98, -51.0, -51.46, -51.93]}, "agreement": "The functionals agree on the sign at 300 °C, where they differ by up to 0.68 eV, or 1% of its mean size.", "by_other_methods": {"about": "Enthalpy at 298 K, partly from measurement. The gases and the solid's free atoms are in each method, in Gaussians, with rev-vdW-DF2's vibrations. The atoms condense by their elements' measured enthalpies of sublimation (CRC Handbook, 2000), and a compound forms from its elements in rev-vdW-DF2. It has no spin–orbit coupling, whose lowering of a heavy atom would put deposition further downhill. No rate or simulation uses it. Against the tabulated enthalpies of 12 reductions of gaseous halides and oxides by H₂, the mean absolute error was 0.46 eV (20% of the mean size) in ωB97M-V, 0.55 (23%) in ωB97M(2) and 0.35 (15%) in CCSD(T). So ωB97M-V missed our pass mark (0.5 eV and 15%). On the 26 reactions by which the slabs' methods were checked, the mean absolute error was 0.72 eV (21% of the mean size) in ωB97M-V, 0.85 (25%) in ωB97M(2) and 0.32 (9.4%) in CCSD(T). On the 3 that burn ligands, the mean absolute error was 1.68 eV (2.7% of the mean size) in ωB97M-V, 1.68 (2.7%) in ωB97M(2) and 0.32 (2.1%) in CCSD(T) (on the 1 that gave a value). No scored case had Rh or Ir.", "enthalpy_at_25_°C_eV": {"CCSD(T)": -52.65, "ωB97M-V": -51.82, "ωB97M(2)": -51.44}}}, "doses": [{"dose": "Ir(C2H4)2(acac)", "sum": "Ir(C2H4)2(acac)(g) → Ir(s) + CH3C(C)O* + CO* + 5 CH* + 7 H*", "steps": [{"step": "Ir(C2H4)2(acac)(g) → Ir(C2H4)2(acac)*", "rev-vdW-DF2": [-2.49, 0.0, 3.6, 3.6, 3.6], "r²SCAN+rVV10": [-3.06, 0.0, 3.6, 3.6, 3.6], "optB88-vdW": [-2.48, 0.0, 3.6, 3.6, 3.6], "RPBE": [0.33, 0.33, -7.3, -6.5, -6.0]}, {"step": "Ir(C2H4)2(acac)* → Ir(C2H4)2* + acac*", "note": "Its top is the highest of several saddles.", "rev-vdW-DF2": [-0.51, 0.44, 8.9, 9.6, 10.2], "r²SCAN+rVV10": [-0.61, 0.47, 8.6, 9.4, 10.0], "optB88-vdW": [-0.42, 0.46, 8.7, 9.5, 10.1], "RPBE": [-0.75, 0.32, 10.2, 10.7, 11.1], "bonds_at_the_saddle": "Ir–O 2.61 Å", "log10_prefactor": 13.5}, {"step": "acac* → CH3C(O)CC(CH3)O* + H*", "rev-vdW-DF2": [-0.39, 0.5, 9.4, 10.2, 10.7], "r²SCAN+rVV10": [-0.48, 0.52, 9.2, 10.0, 10.5], "optB88-vdW": [-0.36, 0.51, 9.2, 10.0, 10.6], "RPBE": [-0.46, 0.32, 11.2, 11.7, 12.0], "bonds_at_the_saddle": "C–H 1.48 Å", "log10_prefactor": 14.5}, {"step": "CH3C(O)CC(CH3)O* → CH3C(C)O* + CH3CO*", "rev-vdW-DF2": [-0.19, 0.73, 5.0, 6.3, 7.1], "r²SCAN+rVV10": [-0.17, 0.74, 4.9, 6.2, 7.1], "optB88-vdW": [-0.17, 0.83, 4.0, 5.4, 6.4], "RPBE": [-0.48, 0.88, 3.5, 5.0, 6.0], "bonds_at_the_saddle": "C–C 1.90 Å", "log10_prefactor": 12.7}, {"step": "Ir(C2H4)2* → Ir(C2H4)* + C2H4*", "rev-vdW-DF2": [-0.24, 0.26, 10.0, 10.4, 10.7], "r²SCAN+rVV10": [-0.21, 0.28, 9.7, 10.2, 10.5], "optB88-vdW": [-0.24, 0.27, 9.8, 10.3, 10.6], "RPBE": [-0.31, 0.32, 9.4, 9.9, 10.2], "bonds_at_the_saddle": "Ir–C 2.86 Å", "log10_prefactor": 12.7}, {"step": "Ir(C2H4)* → Ir* + C2H4*", "rev-vdW-DF2": [0.68, 1.09, 0.6, 2.5, 3.9], "r²SCAN+rVV10": [0.74, 1.11, 0.4, 2.4, 3.8], "optB88-vdW": [0.67, 1.12, 0.3, 2.3, 3.7], "RPBE": [1.04, 1.48, -3.6, -0.9, 1.0], "bonds_at_the_saddle": "Ir–C 2.36 Å", "log10_prefactor": 12.1}, {"step": "CH3CO* → CH2CO* + H*", "rev-vdW-DF2": [0.23, 0.95, 3.2, 4.7, 5.8], "r²SCAN+rVV10": [0.11, 0.88, 3.9, 5.4, 6.4], "optB88-vdW": [0.33, 1.08, 1.8, 3.5, 4.8], "RPBE": [0.49, 1.19, 0.6, 2.6, 4.0], "bonds_at_the_saddle": "C–H 1.48 Å", "log10_prefactor": 13.1}, {"step": "CH2CO* → CHCO* + H*", "rev-vdW-DF2": [-0.23, 0.38, 10.8, 11.3, 11.7], "r²SCAN+rVV10": [-0.17, 0.45, 10.1, 10.7, 11.2], "optB88-vdW": [-0.22, 0.42, 10.3, 10.9, 11.4], "RPBE": [-0.35, 0.26, 12.1, 12.4, 12.6], "bonds_at_the_saddle": "C–H 1.43 Å", "log10_prefactor": 14.7}, {"step": "C2H4* → CH2CH* + H*", "times": "2", "rev-vdW-DF2": [-0.17, 0.28, 10.9, 11.2, 11.4], "r²SCAN+rVV10": [-0.25, 0.2, 11.7, 11.8, 12.0], "optB88-vdW": [-0.08, 0.4, 9.6, 10.1, 10.5], "RPBE": [-0.06, 0.39, 9.7, 10.2, 10.6], "bonds_at_the_saddle": "C–H 1.48 Å", "log10_prefactor": 13.6}, {"step": "CHCO* → CO* + CH*", "rev-vdW-DF2": [-1.31, 0.41, 9.4, 10.1, 10.6], "r²SCAN+rVV10": [-1.49, 0.37, 9.9, 10.5, 10.9], "optB88-vdW": [-1.3, 0.44, 9.2, 9.9, 10.4], "RPBE": [-1.37, 0.39, 9.6, 10.3, 10.8], "bonds_at_the_saddle": "C–C 1.66 Å", "log10_prefactor": 13.7}, {"step": "CH2CH* → C2H2* + H*", "times": "2", "rev-vdW-DF2": [-0.35, 0.32, 10.6, 11.1, 11.4], "r²SCAN+rVV10": [-0.48, 0.21, 11.8, 12.0, 12.2], "optB88-vdW": [-0.29, 0.42, 9.5, 10.2, 10.6], "RPBE": [-0.29, 0.38, 10.0, 10.5, 10.9], "bonds_at_the_saddle": "C–H 1.37 Å", "log10_prefactor": 13.8}, {"step": "C2H2* → 2 CH*", "times": "2", "rev-vdW-DF2": [-0.63, 0.63, 6.7, 7.7, 8.5], "r²SCAN+rVV10": [-0.71, 0.61, 6.9, 7.9, 8.7], "optB88-vdW": [-0.56, 0.67, 6.2, 7.4, 8.2], "RPBE": [-0.58, 0.66, 6.4, 7.5, 8.3], "bonds_at_the_saddle": "C–C 2.33 Å", "log10_prefactor": 13.3}, {"step": "Ir* → Ir(s)", "reaction_energy_eV": {"rev-vdW-DF2": -1.83, "r²SCAN+rVV10": -1.93, "optB88-vdW": -1.73, "RPBE": -1.72}}]}, {"dose": "O2", "sum": "CH3C(C)O* + 47/4 O2(g) + CO* + 5 CH* + 7 H* → 9 CO2(g) + 15/2 H2O(g)", "steps": [{"step": "CH3C(C)O* → CH3CO* + C*", "rev-vdW-DF2": [-0.16, 0.63, 5.1, 6.3, 7.0], "r²SCAN+rVV10": [-0.36, 0.52, 6.3, 7.2, 7.8], "optB88-vdW": [-0.11, 0.71, 4.3, 5.6, 6.5], "RPBE": [0.12, 0.95, 1.7, 3.4, 4.6], "bonds_at_the_saddle": "C–C 1.96 Å", "log10_prefactor": 11.8}, {"step": "O2(g) → O2*", "times": "47/4", "rev-vdW-DF2": [-1.59, 0.0, 5.2, 5.1, 5.1], "r²SCAN+rVV10": [-1.55, 0.0, 5.2, 5.1, 5.1], "optB88-vdW": [-1.61, 0.0, 5.2, 5.1, 5.1], "RPBE": [-0.87, 0.0, 5.2, 5.1, 5.1]}, {"step": "O2* → 2 O*", "times": "47/4", "rev-vdW-DF2": [-2.37, 0.13, 11.9, 12.1, 12.3], "r²SCAN+rVV10": [-2.57, 0.22, 10.9, 11.3, 11.6], "optB88-vdW": [-2.37, 0.1, 12.2, 12.4, 12.5], "RPBE": [-2.16, 0.13, 11.8, 12.1, 12.2], "bonds_at_the_saddle": "O–O 1.68 Å", "log10_prefactor": 13.2}, {"step": "CH3CO* + O* → CH3C(O)O*", "rev-vdW-DF2": [-0.36, 1.0, 1.7, 3.5, 4.8], "r²SCAN+rVV10": [-0.37, 1.04, 1.3, 3.2, 4.6], "optB88-vdW": [-0.38, 1.03, 1.4, 3.3, 4.6], "RPBE": [-0.57, 1.1, 0.6, 2.7, 4.1], "bonds_at_the_saddle": "C–O 1.69 Å", "log10_prefactor": 12.4}, {"step": "CH3C(O)O* → CH2C(O)O* + H*", "rev-vdW-DF2": [0.4, 1.3, -0.1, 2.1, 3.6], "r²SCAN+rVV10": [0.25, 1.21, 0.9, 2.9, 4.3], "optB88-vdW": [0.49, 1.42, -1.4, 1.0, 2.7], "RPBE": [0.81, 1.68, -4.1, -1.3, 0.8], "bonds_at_the_saddle": "C–H 1.44 Å", "log10_prefactor": 13.5}, {"step": "CH2C(O)O* → CHC(O)O* + H*", "rev-vdW-DF2": [0.13, 0.65, 7.8, 8.9, 9.6], "r²SCAN+rVV10": [0.24, 0.77, 6.6, 7.9, 8.8], "optB88-vdW": [0.16, 0.71, 7.3, 8.4, 9.2], "RPBE": [-0.07, 0.45, 10.0, 10.6, 11.1], "bonds_at_the_saddle": "C–H 1.48 Å", "log10_prefactor": 14.6}, {"step": "CHC(O)O* → CO2* + CH*", "rev-vdW-DF2": [-0.68, 0.59, 7.8, 8.8, 9.5], "r²SCAN+rVV10": [-0.68, 0.59, 7.8, 8.8, 9.6], "optB88-vdW": [-0.7, 0.65, 7.2, 8.3, 9.1], "RPBE": [-1.05, 0.65, 7.1, 8.3, 9.1], "bonds_at_the_saddle": "C–C 1.86 Å", "log10_prefactor": 14.0}, {"step": "CO2* → CO2(g)", "times": "9", "rev-vdW-DF2": [0.17, 0.17, 12.3, 12.5, 12.6], "r²SCAN+rVV10": [0.26, 0.26, 11.4, 11.7, 11.9], "optB88-vdW": [0.22, 0.22, 11.8, 12.0, 12.2], "RPBE": [-0.1, 0.0, 13.0, 13.1, 13.1], "log10_prefactor": 14.0}, {"step": "CH* + O* → HCO*", "times": "6", "rev-vdW-DF2": [0.29, 1.7, -4.9, -1.7, 0.5], "r²SCAN+rVV10": [0.35, 1.84, -6.3, -2.9, -0.5], "optB88-vdW": [0.21, 1.69, -4.7, -1.6, 0.6], "RPBE": [0.12, 1.67, -4.5, -1.4, 0.8], "bonds_at_the_saddle": "C–O 1.88 Å", "log10_prefactor": 13.2}, {"step": "HCO* → CO* + H*", "times": "6", "rev-vdW-DF2": [-1.07, 0.51, 8.8, 9.6, 10.2], "r²SCAN+rVV10": [-1.16, 0.61, 7.7, 8.8, 9.5], "optB88-vdW": [-1.07, 0.5, 8.9, 9.7, 10.3], "RPBE": [-1.24, 0.36, 10.4, 10.9, 11.3], "bonds_at_the_saddle": "C–H 1.18 Å", "log10_prefactor": 14.1}, {"step": "C* + O* → CO*", "rev-vdW-DF2": [-1.25, 1.87, -6.5, -3.0, -0.6], "r²SCAN+rVV10": [-1.18, 2.06, -8.5, -4.7, -2.0], "optB88-vdW": [-1.36, 1.87, -6.5, -3.0, -0.6], "RPBE": [-1.66, 1.83, -6.0, -2.6, -0.3], "bonds_at_the_saddle": "C–O 1.82 Å", "log10_prefactor": 13.4}, {"step": "CO* + O* → CO2*", "times": "8", "rev-vdW-DF2": [0.8, 1.28, -0.9, 1.5, 3.2], "r²SCAN+rVV10": [0.99, 1.42, -2.3, 0.4, 2.2], "optB88-vdW": [0.75, 1.3, -1.0, 1.4, 3.0], "RPBE": [0.36, 1.35, -1.5, 1.0, 2.7], "bonds_at_the_saddle": "O–C 1.76 Å", "log10_prefactor": 12.8}, {"step": "H* + O* → OH*", "times": "15", "rev-vdW-DF2": [0.26, 1.18, 1.0, 3.1, 4.6], "r²SCAN+rVV10": [0.29, 1.33, -0.6, 1.8, 3.5], "optB88-vdW": [0.25, 1.21, 0.7, 2.9, 4.4], "RPBE": [0.2, 1.17, 1.1, 3.2, 4.7], "bonds_at_the_saddle": "O–H 1.43 Å", "log10_prefactor": 13.5}, {"step": "2 OH* → H2O* + O*", "times": "15/2", "rev-vdW-DF2": [-0.49, 0.0, 13.0, 13.1, 13.1], "r²SCAN+rVV10": [-0.47, 0.0, 13.0, 13.1, 13.1], "optB88-vdW": [-0.48, 0.0, 13.0, 13.1, 13.1], "RPBE": [-0.58, 0.0, 13.0, 13.1, 13.1], "bonds_at_the_saddle": "O–H 1.23 Å, H–O 1.20 Å", "log10_prefactor": 13.1}, {"step": "H2O* → H2O(g)", "times": "15/2", "rev-vdW-DF2": [0.53, 0.53, 10.0, 10.8, 11.3], "r²SCAN+rVV10": [0.7, 0.7, 8.2, 9.3, 10.1], "optB88-vdW": [0.52, 0.52, 10.1, 10.9, 11.4], "RPBE": [0.08, 0.08, 13.0, 13.1, 13.1], "log10_prefactor": 15.5}]}]}, "competing_reactions": {"fastest_steps_of_each_reactant_and_ligand": {"Ir(C2H4)2(acac)*": [{"step": "Ir(C2H4)2(acac)* + H* → Ir(C2H4)2* + Hacac*", "note": "Its top isn't a converged saddle, but is held where a learned potential's was.", "rev-vdW-DF2": [-0.41, 0.37, 10.7, 11.3, 11.7], "r²SCAN+rVV10": [-0.48, 0.55, 8.8, 9.7, 10.4], "optB88-vdW": [-0.3, 0.38, 10.6, 11.2, 11.6], "RPBE": [-0.61, 0.12, 13.0, 13.1, 13.1], "log10_prefactor": 14.6}, {"step": "Ir(C2H4)2(acac)* → Ir(CH3C(O)CC(CH3)O)(C2H4)2* + H*", "rev-vdW-DF2": [-0.61, 0.67, 8.8, 9.7, 10.4], "r²SCAN+rVV10": [-0.7, 0.67, 8.8, 9.7, 10.4], "optB88-vdW": [-0.52, 0.78, 7.6, 8.8, 9.6], "RPBE": [-0.67, 0.61, 9.4, 10.3, 10.9], "bonds_at_the_saddle": "C–H 1.59 Å", "log10_prefactor": 15.6}, {"step": "Ir(C2H4)2(acac)* → Ir(C2H4)2* + acac*", "values": "as above"}, {"step": "Ir(C2H4)2(acac)* → Ir(C2H4)2(acac)(g)", "rev-vdW-DF2": [2.49, 2.49, -6.1, -1.5, 1.6], "r²SCAN+rVV10": [3.06, 3.06, -12.2, -6.6, -2.6], "optB88-vdW": [2.48, 2.48, -6.0, -1.5, 1.7], "RPBE": [-0.33, 0.0, 13.0, 13.1, 13.1], "log10_prefactor": 20.3}], "O2*": [{"step": "O2* → 2 O*", "values": "as above"}, {"step": "O2* → O2(g)", "rev-vdW-DF2": [1.59, 1.59, 0.3, 3.2, 5.1], "r²SCAN+rVV10": [1.55, 1.55, 0.8, 3.6, 5.5], "optB88-vdW": [1.61, 1.61, 0.2, 3.0, 5.0], "RPBE": [0.87, 0.87, 8.0, 9.5, 10.5], "log10_prefactor": 17.2}], "NH3*": [{"step": "NH3* → NH3(g)", "rev-vdW-DF2": [1.3, 1.3, 2.8, 4.9, 6.5], "r²SCAN+rVV10": [1.48, 1.48, 0.9, 3.4, 5.2], "optB88-vdW": [1.28, 1.28, 3.1, 5.2, 6.7], "RPBE": [0.74, 0.74, 8.8, 9.9, 10.7], "log10_prefactor": 16.4}, {"step": "NH3* + O* → NH2* + OH*", "rev-vdW-DF2": [0.56, 1.03, 2.9, 4.5, 5.7], "r²SCAN+rVV10": [0.54, 1.13, 1.8, 3.6, 4.9], "optB88-vdW": [0.59, 1.02, 3.0, 4.6, 5.8], "RPBE": [0.64, 0.96, 3.6, 5.1, 6.2], "bonds_at_the_saddle": "N–H 1.41 Å, H–O 1.12 Å", "log10_prefactor": 13.6}, {"step": "NH3* + NH* → 2 NH2*", "rev-vdW-DF2": [0.52, 1.02, 2.5, 4.2, 5.4], "r²SCAN+rVV10": [0.5, 1.08, 2.0, 3.7, 5.0], "optB88-vdW": [0.53, 1.02, 2.5, 4.2, 5.4], "RPBE": [0.59, 1.04, 2.4, 4.1, 5.3], "bonds_at_the_saddle": "N–H 1.23 Å, H–N 1.35 Å", "log10_prefactor": 13.2}, {"step": "NH3* → NH2* + H*", "rev-vdW-DF2": [0.3, 1.32, 0.7, 2.7, 4.2], "r²SCAN+rVV10": [0.25, 1.41, -0.3, 2.0, 3.6], "optB88-vdW": [0.33, 1.33, 0.5, 2.6, 4.1], "RPBE": [0.44, 1.38, 0.0, 2.2, 3.8], "bonds_at_the_saddle": "N–H 1.66 Å", "log10_prefactor": 14.3}], "C2H4*": [{"step": "C2H4* → CH2CH* + H*", "values": "as above"}, {"step": "C2H4* → C2H4(g)", "rev-vdW-DF2": [1.39, 1.39, 2.7, 5.1, 6.8], "r²SCAN+rVV10": [1.6, 1.6, 0.4, 3.2, 5.2], "optB88-vdW": [1.35, 1.35, 3.1, 5.5, 7.1], "RPBE": [0.61, 0.61, 11.0, 12.0, 12.7], "log10_prefactor": 17.3}, {"step": "C2H4* + O* → CH2CH* + OH*", "rev-vdW-DF2": [0.09, 1.26, 0.9, 3.0, 4.5], "r²SCAN+rVV10": [0.05, 1.34, 0.1, 2.3, 3.9], "optB88-vdW": [0.17, 1.33, 0.2, 2.4, 4.0], "RPBE": [0.14, 1.34, 0.2, 2.4, 3.9], "bonds_at_the_saddle": "C–H 1.37 Å, H–O 1.24 Å", "log10_prefactor": 14.1}], "acac*": [{"step": "acac* → CH3C(O)CC(CH3)O* + H*", "values": "as above"}, {"step": "acac* → CH3C(CH)O* + CH3CO*", "rev-vdW-DF2": [-0.71, 0.39, 9.1, 9.8, 10.3], "r²SCAN+rVV10": [-0.8, 0.41, 9.0, 9.7, 10.2], "optB88-vdW": [-0.7, 0.37, 9.3, 10.0, 10.4], "RPBE": [-0.94, 0.36, 9.5, 10.1, 10.6], "bonds_at_the_saddle": "C–C 2.10 Å", "log10_prefactor": 13.2}, {"step": "acac* + O* → CH3C(O)CC(CH3)O* + OH*", "rev-vdW-DF2": [-0.13, 0.83, 5.7, 7.0, 8.0], "r²SCAN+rVV10": [-0.19, 0.88, 5.2, 6.6, 7.7], "optB88-vdW": [-0.11, 0.83, 5.6, 7.0, 8.0], "RPBE": [-0.26, 0.64, 7.7, 8.8, 9.5], "bonds_at_the_saddle": "C–H 1.28 Å, H–O 1.40 Å", "log10_prefactor": 14.4}]}, "the_precursor_alone": {"about": "One dose and purge of the precursor on the clean face at 400 °C, in rev-vdW-DF2's simulation.", "gases_given_off_less_taken_up_per_nm2": {"H2(g)": 7.9, "CO(g)": 3.4, "Ir(C2H4)2(acac)(g)": -1.8, "C2H4(g)": 1.7, "C2H2(g)": 1.2, "Hacac(g)": 0.11, "CH2CO(g)": 0.0063}, "left_on_each_nm2": {"C*": 3.2, "CH*": 1.2, "C2*": 0.9, "CHC*": 0.27}, "one_of_its_routes": "Ir(C2H4)2(acac)(g) → Ir(s) + 2 C2H4(g) + 2 CO(g) + 5/2 H2(g) + 2 CH* + C*", "steps": [{"step": "Ir(C2H4)2(acac)(g) → Ir(C2H4)2(acac)*", "values": "as above"}, {"step": "Ir(C2H4)2(acac)* → Ir(CH3C(O)CC(CH3)O)(C2H4)2* + H*", "values": "as above"}, {"step": "Ir(CH3C(O)CC(CH3)O)(C2H4)2* → Ir(C2H4)2* + CH3C(O)CC(CH3)O*", "note": "Its lowest proposed path had no saddle. Any further barrier is the height of a pose on that path over the lowest one.", "rev-vdW-DF2": [-0.29, 0.11, 11.4, 11.6, 11.8], "r²SCAN+rVV10": [-0.39, 0.14, 11.2, 11.4, 11.6], "optB88-vdW": [-0.26, 0.06, 11.9, 12.0, 12.1], "RPBE": [-0.54, 0.1, 11.6, 11.7, 11.9], "log10_prefactor": 12.6}, {"step": "CH3C(O)CC(CH3)O* → CH3C(C)O* + CH3CO*", "values": "as above"}, {"step": "Ir(C2H4)2* → Ir(C2H4)* + C2H4*", "values": "as above"}, {"step": "CH3C(C)O* → CH3CO* + C*", "values": "as above"}, {"step": "Ir(C2H4)* → Ir* + C2H4*", "values": "as above"}, {"step": "CH3CO* → CH2CO* + H*", "times": "2", "values": "as above"}, {"step": "CH2CO* → CHCO* + H*", "times": "2", "values": "as above"}, {"step": "CHCO* → CO* + CH*", "times": "2", "values": "as above"}, {"step": "C2H4* → C2H4(g)", "times": "2", "values": "as above"}, {"step": "CO* → CO(g)", "times": "2", "rev-vdW-DF2": [2.18, 2.18, -6.5, -2.7, 0.0], "r²SCAN+rVV10": [2.43, 2.43, -9.2, -4.8, -1.8], "optB88-vdW": [2.13, 2.13, -6.0, -2.3, 0.4], "RPBE": [1.8, 1.8, -2.5, 0.7, 2.9], "log10_prefactor": 16.5}, {"step": "2 H* → H2*", "times": "5/2", "rev-vdW-DF2": [0.96, 1.01, 4.0, 6.0, 7.3], "r²SCAN+rVV10": [1.18, 1.19, 2.2, 4.4, 6.0], "optB88-vdW": [0.88, 0.95, 4.7, 6.5, 7.8], "RPBE": [0.77, 0.93, 4.9, 6.7, 7.9], "bonds_at_the_saddle": "H–H 0.76 Å", "log10_prefactor": 14.9}, {"step": "H2* → H2(g)", "times": "5/2", "rev-vdW-DF2": [0.05, 0.05, 11.1, 11.0, 11.0], "r²SCAN+rVV10": [0.06, 0.06, 11.0, 10.9, 10.9], "optB88-vdW": [0.06, 0.06, 11.0, 10.9, 10.9], "RPBE": [-0.02, 0.0, 11.8, 11.6, 11.5], "log10_prefactor": 11.4}, {"step": "Ir* → Ir(s)", "values": "as above"}]}, "by_thermodynamics": {"about": "Each reactant's most favourable overall reaction by itself or with the film, whatever its rate, among the calculated solids and this network's gases, by rev-vdW-DF2's free energy at 300 °C.", "Ir(C2H4)2(acac)": {"reaction": "Ir(C2H4)2(acac)(g) → Ir(s) + 17/4 C(s) + CO2(g) + 15/4 CH4(g)", "electronic energy, and free energy at 200, 300 and 400 °C with each gas at 1 bar, in eV": {"rev-vdW-DF2": [-4.35, -6.82, -7.28, -7.73], "r²SCAN+rVV10": [-4.37, -6.84, -7.31, -7.76], "optB88-vdW": [-4.28, -6.75, -7.21, -7.66], "RPBE": [-4.21, -6.68, -7.14, -7.59]}, "agreement": "The functionals agree on the sign at 300 °C, where they differ by up to 0.17 eV, or 2% of its mean size."}, "O2": {"reaction": "Ir(s) + O2(g) → IrO2(s)", "electronic energy, and free energy at 200, 300 and 400 °C with each gas at 1 bar, in eV": {"rev-vdW-DF2": [-2.81, -1.81, -1.61, -1.41], "r²SCAN+rVV10": [-2.98, -1.98, -1.78, -1.58], "optB88-vdW": [-3.06, -2.06, -1.87, -1.67], "RPBE": [-1.8, -0.8, -0.61, -0.41]}, "agreement": "The functionals agree on the sign at 300 °C, where they differ by up to 1.26 eV, or 86% of its mean size."}, "NH3": {"reaction": "NH3(g) → 3/2 H2(g) + 1/2 N2(g)", "electronic energy, and free energy at 200, 300 and 400 °C with each gas at 1 bar, in eV": {"rev-vdW-DF2": [0.84, -0.01, -0.12, -0.24], "r²SCAN+rVV10": [0.99, 0.14, 0.03, -0.09], "optB88-vdW": [0.77, -0.08, -0.19, -0.31], "RPBE": [0.8, -0.05, -0.16, -0.28]}, "agreement": "The functionals disagree on the sign at 300 °C, where they differ by up to 0.22 eV, or 176% of its mean size."}}, "decomposition_in_the_gas": {"method": "Single points in Gaussian bases in our DFT code, on PBE0-D3(BJ) structures, for the single steps that a search with the learned potential OrbMol-v2 found likeliest. Saddles have transition-state theory's rates, and bonds that break without one a ceiling, from rejoining at every collision. The rates are for 10 Pa of the vapour in 100 Pa of N2, and are forward ones alone, so less is lost where the products rejoin. Surfaces, chains and routes of several steps aren't counted, and can be far faster. Against 5 measured rates of silanes' and aluminium alkyls' eliminations at high pressure, the rates were off by a mean factor of 18.1 in ωB97M-V, 19.8 in PBE0-D3(BJ) and 86.0 in r²SCAN-D4. As free-energy barriers, in ωB97M-V, 8 differences between them of over 0.2 eV (0.68 on average) were 29% off, and 100% had the right sign. So ωB97M-V missed our pass mark (tenfold, with differences under 50% off and 85% right in sign). No transition metal's rate was checked, nor the slowing at low pressure. These rates aren't in the simulation.", "Ir(C2H4)2(acac)": {"no_result": "It isn't given here."}, "O2": {"fastest_at_400_°C": "O2 → 2 O", "log10 of a ceiling on the calculated channels' forward rate per second at 200, 300 and 400 °C": {"ωB97M-V": [-48.3, -38.7, -32.0], "PBE0-D3(BJ)": [-49.1, -39.4, -32.5], "r²SCAN-D4": [-51.4, -41.2, -34.1], "ωB97M(2)": [-47.9, -38.4, -31.7], "CCSD(T)": [-45.8, -36.6, -30.2]}}, "NH3": {"fastest_at_400_°C": "NH3 → NH2 + H", "log10 of a ceiling on the calculated channels' forward rate per second at 200, 300 and 400 °C": {"ωB97M-V": [-38.2, -29.6, -23.6], "PBE0-D3(BJ)": [-36.8, -28.6, -22.7], "r²SCAN-D4": [-36.3, -28.1, -22.3], "ωB97M(2)": [-38.4, -29.8, -23.8], "CCSD(T)": [-37.9, -29.4, -23.5]}}}}, "simulated_growth": {"about": "Simulated every 25 °C. Growth is the metal's atoms a nm² in the last cycle, and counts from 0.15. It's unlimited, as in chemical vapour deposition, if it's over 30 or if a dose of the precursor by itself still deposits over a quarter as much after 200 to 1,900 s of it, on the shared steps, which lack any traps or routes that this cycle's add. That deposit may then still be changing, by tenfold or more. What one reactant deposits otherwise is named at about that share, and etching is a net loss of the metal. Such rates assume an endless supply of gas. Self-limited growth needn't be saturated, since the cycle may clear the residues that stop a reactant by itself. A window is where growth is self-limited, the metal's share of the deposit is within 9 at.% of the film's, the precursor doesn't go on depositing with its residues, and no foreign solid is named. One is named only if it's favoured at the end of every dose (in unlimited growth, of the precursor's), among the elements and the incomplete set of compounds, nearly all binary, that were calculated. The face also has to hold over one atom a nm² of each of its foreign elements, even if only in whole ligands, so a solid may be favoured within a window too. Of several, the one that gains most for each of its atoms is named, though another may be more stable. Wherever growth passed those tests as self-limited, up to five cycles were also run with the precursor's dose 100 times as long, and likewise with that of any co-reactant with Al or Zn. The precursor's part of a deposit is its metal, and that co-reactant's is all the rest. Unless that part was then under 4.5 atoms a nm², or under 7.5 times the usual growth, whole runs followed with the dose 10 and 100 times as long, and one that swings gives its mean. A rise from one length to the next is steep if each usual dose's length adds over 0.15 atoms a nm², and over a quarter of the usual growth. Growth doesn't count as self-limited where that part passes 45 atoms a nm² (80 for the precursor on a metal, with a co-reactant of Si or B, or with one of Al or Zn where the precursor alone deposits under 0.15) with or after a steep rise, even if it then levels off. Where the hundredfold dose gave under 45, but over 13.5 and over 22.5 times the usual growth, a dose 1,000 times as long was run too, which counts only if its own rise is steep. All those runs start from the clean face, which a longer dose can poison sooner, so a rise can be missed. The amounts are given up to 400 °C, and not for the further runs. All four functionals put every checked deposition from a halide, a carbonyl or RuO4 too far uphill, by about half of its enthalpy's mean size, so a lack of growth, or etching, may be false even where they agree.", "doubt": "The precursor's carbon has no sink in the model's main runs, so any that stays shuts the face, and limits the growth by assumption. A lack of deposition by the precursor alone, or a window's upper end, is therefore no sign that it's stable. In the other limit, if its carbon can also become graphite with no barrier, which may be too easy, the precursor alone first goes on depositing at 150 °C in rev-vdW-DF2. Only bare C atoms and chains become graphite, so any other fragments can jam the face, and delay that by over 100 K. IrO2 or IrO3 leaves as fast as its vapour pressure in the model allows at 325 to 650 °C in rev-vdW-DF2; 500 to 650 °C in r²SCAN+rVV10; 325 to 650 °C in optB88-vdW. That rate is an upper bound, and the pressure can be several powers of ten off, so any etching, onset or end of growth there is unsure. Up to 400 °C the film is etched as IrO3 in only some functionals (400 °C in rev-vdW-DF2; 50 to 400 °C in RPBE), so that may be their error. At 50 °C that gas's vapour pressure is about 1e-21 Pa in rev-vdW-DF2, 1e-30 Pa in r²SCAN+rVV10, 1e-22 Pa in optB88-vdW and 1e2 Pa in RPBE. Whether rev-vdW-DF2 has a window rests on which adsorbates are assumed to crowd each other.", "rev-vdW-DF2": {"outcomes": {"50 to 75 °C": "no growth of Ir, with solid C favoured", "100 °C": "no growth of Ir, with solid IrO2 favoured", "125 to 150 °C": "self-limited growth, with solid C favoured", "175 to 350 °C": "self-limited growth", "375 °C": "unlimited growth, with solid C favoured", "400 to 650 °C": "etching"}, "°C": [100, 150, 200, 250, 300, 350, 400], "Ir in a cycle": [0.018, 1.4, 2.0, 2.1, 2.0, 1.6, -4.6], "Ir from the precursor alone, with no sink for its carbon": [0.024, 0, 0, 0, 0.037, 0.18, 0.4], "Ir from the precursor alone, if its residues can form solids, and its carbon graphite, with no barrier": [0.028, 0.17, 2.0, 25, 220, 1400, 6400], "atoms a nm² in a cycle with longer doses of Ir(C2H4)2(acac)": {"350 °C": {"times as long": [1, 10, 100], "Ir": [1.6, 2.8, 13]}}, "still_changing_in_the_last_cycle": "100 °C", "earlier_cycles_that_did_grow_where_the_last_doesn't,_if_ten_or_more": {"100 °C": 13}, "C left in broken ligands by its first dose": [9.4, 9.5, 10, 11, 9.8, 8.1, 6.7], "at_100_°C_where_the_cycles_give_no_growth": {"left_on_each_nm2": {"O*": 10, "CH3C(O)O*": 6.2, "N*": 0.2, "Ir(C2H4)*": 0.12}, "most_limiting_step": "CH3C(O)O* → CH2C(O)O* + H*, in the dose and purge of NH3. Its barrier on the bare face is 1.30 eV. Made ten times faster both ways, it raises the growth a few cycles later from 0.016 to 0.1, the most of 3 tried that pile up no residue. Over the last 20 of 200 more cycles the mean growth is 0.2 with that haste, and 0.00056 without."}}, "r²SCAN+rVV10": {"outcomes": {"50 to 100 °C": "no growth of Ir, with solid C favoured", "125 to 175 °C": "self-limited growth, with solid C favoured", "200 to 400 °C": "self-limited growth", "425 to 575 °C": "unlimited growth, with solid C favoured", "600 to 650 °C": "etching"}, "°C": [100, 150, 200, 250, 300, 350, 400], "Ir in a cycle": [0.012, 0.94, 1.4, 1.6, 1.6, 1.8, 2.1], "Ir from the precursor alone, with no sink for its carbon": [0.016, 0, 0, 0, 0.021, 0.11, 0.4], "Ir from the precursor alone, if its residues can form solids, and its carbon graphite, with no barrier": [0.017, 0.031, 0.45, 4.9, 44, 300, 1600], "atoms a nm² in a cycle with longer doses of Ir(C2H4)2(acac)": {"375 °C": {"times as long": [1, 10, 100], "Ir": [1.9, 3.5, 17]}, "400 °C": {"times as long": [1, 10, 100], "Ir": [2.1, 5.0, 31]}}, "C left in broken ligands by its first dose": [11, 11, 11, 9.8, 10, 9.6, 8.7], "at_100_°C_where_the_cycles_give_no_growth": {"left_on_each_nm2": {"N*": 6.8, "CH3C(O)O*": 5.3, "CH*": 1.0, "NH*": 0.93}, "most_limiting_step": "CH* + OH* → CHOH*, in the dose and purge of NH3. Its barrier on the bare face is 1.02 eV. Made ten times faster both ways, it raises the growth a few cycles later from 0.011 to 0.028, the most of 3 tried that pile up no residue. Over the last 20 of 200 more cycles the mean growth is 0.058 with that haste, and 0.006 without."}}, "optB88-vdW": {"outcomes": {"50 to 125 °C": "no growth of Ir, with solid C favoured", "150 °C": "no growth of Ir, with solid IrO2 favoured", "175 to 200 °C": "self-limited growth, with solid C favoured", "225 to 325 °C": "self-limited growth", "350 to 400 °C": "unlimited growth, with solid C favoured", "425 to 650 °C": "etching"}, "°C": [100, 150, 200, 250, 300, 350, 400], "Ir in a cycle": [0, 0.096, 2.1, 2.9, 2.7, 2.7, 1.9], "Ir from the precursor alone, with no sink for its carbon": [0.018, 0, 0, 0.006, 0.094, 0.7, 2.2], "Ir from the precursor alone, if its residues can form solids, and its carbon graphite, with no barrier": [0.018, 0.24, 2.7, 32, 280, 1700, 7500], "earlier_cycles_that_did_grow_where_the_last_doesn't,_if_ten_or_more": {"125 °C": 10, "150 °C": 19}, "C left in broken ligands by its first dose": [9.1, 9.1, 13, 14, 14, 10, 5.5], "at_150_°C_where_the_cycles_give_no_growth": {"left_on_each_nm2": {"O*": 9.9, "CH3C(O)O*": 6.1, "IrO3*": 0.12}, "most_limiting_step": "CH3C(O)O* → CH2C(O)O* + H*, in the dose and purge of NH3. Its barrier on the bare face is 1.42 eV. Made ten times faster both ways, it raises the growth a few cycles later from 0.096 to 0.94, the most of 53 tried that pile up no residue. Over the last 20 of 200 more cycles the mean growth is 0.99 with that haste, and 0.096 without."}}, "RPBE": {"outcomes": {"50 to 650 °C": "etching"}, "°C": [100, 150, 200, 250, 300, 350, 400], "Ir in a cycle": [-39, -190, -310, -1100, -4100, -12000, -41000], "Ir from the precursor alone, with no sink for its carbon": [0, 0, 0, 0, 0, 0, 0], "Ir from the precursor alone, if its residues can form solids, and its carbon graphite, with no barrier": [0, 0, 0, 0, 0, 0, 0], "still_changing_in_the_last_cycle": "150 to 200 °C", "C left in broken ligands by its first dose": [0, 0, 0, 0, 0, 0, 0]}, "rev-vdW-DF2, if every adsorbate crowds every other": {"50 to 225 °C": "no growth of Ir, with solid C favoured", "250 to 275 °C": "no growth of Ir", "300 °C": "unlimited growth", "325 to 375 °C": "unlimited growth, with solid C favoured", "400 to 650 °C": "etching"}}, "one_simulated_cycle": {"about": "Cycle 4 of rev-vdW-DF2's simulation at 275 °C, on each nm². Only the largest amounts are given.", "doses": [{"dose": "Ir(C2H4)2(acac)", "gases_given_off_less_taken_up": {"H2(g)": 5.2, "CO(g)": 2.6, "Ir(C2H4)2(acac)(g)": -2.0, "C2H4(g)": 2.0, "HCN(g)": 0.52, "Hacac(g)": 0.28, "N2(g)": 0.012}, "left_after_its_purge": {"CH*": 6.3, "N*": 5.3, "CH3C(C)O*": 0.86, "CH2C*": 0.2, "C*": 0.14, "CHC*": 0.092}}, {"dose": "O2", "gases_given_off_less_taken_up": {"O2(g)": -17, "CO2(g)": 9.2, "H2O(g)": 4.6, "NO(g)": 1.6, "N2(g)": 1.6, "H2(g)": 0.14, "HCN(g)": 0.0094}, "left_after_its_purge": {"O*": 10, "CN*": 0.68}}, {"dose": "NH3", "gases_given_off_less_taken_up": {"H2O(g)": 9.8, "NH3(g)": -7.5, "H2(g)": 1.0, "HCN(g)": 0.64, "N2(g)": 0.59, "NO(g)": 0.36, "O2(g)": 0.014}, "left_after_its_purge": {"N*": 5.9}}]}, "simulated_window_up_to_400_°C": {"rev-vdW-DF2": "175 to 350 °C", "r²SCAN+rVV10": "200 to 400 °C", "optB88-vdW": "225 to 325 °C", "RPBE": "none", "agreement": "The functionals disagree on whether there is one.", "rev-vdW-DF2, if every adsorbate crowds every other": "none", "rev-vdW-DF2, if the steps whose tops weren't found have no barrier": "175 to 350 °C", "what the precursor's own deposition leaves of each window if its carbon can also become graphite with no barrier": {"rev-vdW-DF2": "none", "r²SCAN+rVV10": "none", "optB88-vdW": "none"}, "caveat": "Within rev-vdW-DF2's window, a long dose of the precursor by itself favours solid C. It might go on decomposing on that solid, which the model can't show, so a real window may end far lower.", "solids_within_a_cycle": "At 275 °C rev-vdW-DF2 favours solid C after Ir(C2H4)2(acac), by 1.04 eV an atom; and IrO2 after O2, by 0.44 eV an atom. The model keeps such atoms on top, for another dose to remove, so a real film may be less pure, or that solid.", "self-limited growth, without the window's other conditions": {"rev-vdW-DF2": "125 to 350 °C", "r²SCAN+rVV10": "125 to 400 °C", "optB88-vdW": "175 to 325 °C", "RPBE": "none"}}}